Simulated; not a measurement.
{"property": "formation energy and charge levels of a defect in a 2D semiconductor or insulator", "host": "monolayer HfSe₂ (1T)", "formula": "HfSe2", "defect": "an adatom of H", "symbol": "H_ad", "series": ["Adatoms on monolayer HfSe₂, with what is put in changing", "Monolayers with H as an adatom, with the host changing"], "method": "Plane-wave PAW DFT in our DFT code, on a free-standing monolayer that repeats only in its plane, with no symmetry and no vibrations. r²SCAN+rVV10 made 76 rough relaxations in a cell of 36 sites at one k-point, from different sites, remade bonds, random moves and net spins, and from the lowest neutral shapes among 120 relaxations in the learned potential PET-MAD and in another. r²SCAN+rVV10 relaxed the lowest few at each charge in the main cell of 108 sites at Γ, and HSE06, which has no dispersion here, relaxed the lowest few of those, and each charge's shape at the next. r²SCAN+rVV10 also tried HSE06's lowest. rev-vdW-DF2 relaxed only r²SCAN+rVV10's lowest, or failing that HSE06's. Each of these three functionals has its own lattice, which is held. Forces were brought under 0.025 eV/Å. The charges from −2 to +2 were tried. The screened hybrid is a single point on HSE06's structure. It is r²SCAN with a share of exact exchange that follows the sheet's calculated screening, from 8% at short range to 100% at long range. Spin–orbit coupling is only in the values that name it, which are single points with any moment along the normal. Each listed charge's lowest state in the main cell was tested by our DFT code's search for lower electronic states. A charged cell is corrected to a lone defect by our own form of the dielectric-slab correction (after Komsa and others, Phys. Rev. X 4, 031044), with r²SCAN+rVV10's static polarisabilities and the far atoms' potentials. The large cell has 192 sites.", "lab_check_and_known_error": "This kind missed its lab check for levels, sites and ionisation energies, and passed it for the type of doping. The levels were measured by tunnelling in Mo and W dichalcogenides on substrates, while these sheets are free, and are themselves uncertain by 0.1 to 0.35 eV. With spin–orbit shifts added, HSE06's one-electron levels missed 21 measured depths by 0.30 eV on average (14% of the gap, against a mark of 10%), mostly by being shallower, and ordered 87% of clearly different pairs rightly. Its charge transition levels missed 12 by 0.29 eV (15%), the screened hybrid's by 0.27 (14%), and both ordered only 55% rightly. HSE06 had the measured type of doping in 24 of 26 cases, and the site, shape or spin in 10 of 14, some of them measured on thicker crystals, and two hosts' ionisation energies missed by 3% on average. Before doubtful measurements were set aside those were 25 of 29, 10 of 15 and, for three hosts, 6%. No formation energy was checked against a measurement. In r²SCAN+rVV10, and mostly in Mo and W dichalcogenides, a cell about twice as large moved formation energies and levels by 0.02 eV on average (under 1% of the mean energy or gap), though a shallow carrier's can move by 0.2. In that functional VASP repeated 49 formation energies to 0.02 eV on average (0.7% of their mean size), and 99 levels to under 0.01 eV (0.3% of the gap). In 59 cases from across this kind, a search with three times the starts found an HSE06 state that was over 0.1 eV lower (4% of a typical gap) at 10 of 195 charges, by up to 0.85 eV, though at none in a Mo or W dichalcogenide.", "definitions": "A defect counts as named while its guests stay near their sites and no other atom leaves its own by most of a bond. Other defects of the same atoms, such as swaps, weren't searched in full. Charge transition levels are thermodynamic, between the lowest shapes and spins found at each charge, and include the weakly screened energy of charging a sheet in vacuum. Of the band gaps, only the screened hybrid's and G₀W₀'s have that energy too, so a level just beyond another method's edge (a negative depth) can be inside a free sheet's gap. The screened hybrid's depths can be a few tenths of an eV too large, as its gap is mostly wider than G₀W₀'s and lacks spin–orbit coupling. A substrate or a dielectric would narrow the gap, and make donors and acceptors shallower. A carrier spreads over the cell if its mean weight on the outer half of the atoms is over 60% of that on all. A charge that is only such a carrier isn't counted, and a method that doesn't hold a charge has no value for its levels. A defect that is positive at mid-gap acts as a donor, and one that is negative as an acceptor, while a neutral one may still be a deep trap. There two charges are given where a level lies within 0.1 eV, and a neutral defect's spread carrier counts as given up. The screening length is 2π times the in-plane polarisability. One-electron levels are Kohn–Sham eigenvalues above that method's valence band, aligned by the far atoms with no charge correction. They're among the ten bands on either side of the last filled one, less those that spread over the cell. Without spin or spin–orbit coupling each holds two electrons. HSE06's solid reservoirs have r²SCAN+rVV10's cells, which are scaled to its own minimum unless they hold layers, chains or molecules. In a limit that is rich in one of the host's elements, the monolayer sets the other's, and no further compound is considered. A method in which the monolayer is unstable against its elements has no such limits. Heights count from the bent sheet, and nearest atoms are in Å from the defect's middle, with z along the normal. Moments are Hirshfeld's. A small v is a vacancy.", "notes": ["At the charge +2, r²SCAN+rVV10 didn't hold a further hole at the defect.", "At the charge -2, r²SCAN+rVV10 didn't hold a further electron at the defect."], "host_values": {"lattice_constants_Å": {"HSE06": [3.771], "r²SCAN+rVV10": [3.755], "rev-vdW-DF2": [3.75]}, "bonds_in_HSE06_Å": {"Hf–Se": [2.68]}, "band_gap_eV": {"HSE06": 1.36, "screened hybrid": 2.06, "r²SCAN+rVV10": 0.95, "rev-vdW-DF2": 0.57, "r²SCAN+rVV10 with spin–orbit coupling": 0.78, "G₀W₀ from r²SCAN, on HSE06's structure": 2.03}, "valence_band_from_the_vacuum_eV": {"HSE06": -6.14, "screened hybrid": -6.49, "r²SCAN+rVV10": -5.9, "rev-vdW-DF2": -5.69, "r²SCAN+rVV10 with spin–orbit coupling": -5.71}, "static_screening_length_in_r²SCAN+rVV10_Å": 133.8, "formation_energy_eV_per_formula_unit": {"HSE06": -4.65, "r²SCAN+rVV10": -4.4, "rev-vdW-DF2": -3.82}}, "formation_energy_when_neutral_eV": {"caution": "Some of these results are doubtful; see the notes after them.", "from H₂ gas": {"HSE06": 1.27, "r²SCAN+rVV10": 1.18, "rev-vdW-DF2": 1.01, "r²SCAN+rVV10 in the large cell": 1.22}, "notes_on_the_results": {"caution": ["A carrier spreads over the cell, so this value depends on the cell's size. In r²SCAN+rVV10 it moves by +0.11 eV from Γ to the zone's boundary."]}}, "energy_released_as_the_free_neutral_atom_joins_the_sheet_eV": {"HSE06": 1.0, "r²SCAN+rVV10": 1.16, "rev-vdW-DF2": 1.42, "r²SCAN+rVV10 in the large cell": 1.11}, "charge_with_the_Fermi_level_at_mid_gap": {"HSE06": "+1", "screened hybrid": "+1", "r²SCAN+rVV10": "+1", "rev-vdW-DF2": "+1"}, "charges_stable_within_the_gap": {"HSE06": [1, -1], "screened hybrid": [1, -1]}, "charge_transition_levels": [{"transition": "(+1/0)", "caution": "Some of these results are doubtful; see the notes after them.", "from_the_vacuum_eV": {"HSE06": -5.03, "screened hybrid": -5.03, "r²SCAN+rVV10": -5.16, "rev-vdW-DF2": -5.33, "r²SCAN+rVV10 with spin–orbit coupling": -5.15, "r²SCAN+rVV10 in the large cell": -5.14}, "above_the_valence_band_eV": {"HSE06": 1.11, "screened hybrid": 1.46, "r²SCAN+rVV10": 0.73, "rev-vdW-DF2": 0.36, "r²SCAN+rVV10 with spin–orbit coupling": 0.57, "r²SCAN+rVV10 in the large cell": 0.76}, "below_the_conduction_band_eV": {"HSE06": 0.26, "screened hybrid": 0.59, "r²SCAN+rVV10": 0.22, "rev-vdW-DF2": 0.21, "r²SCAN+rVV10 with spin–orbit coupling": 0.22, "r²SCAN+rVV10 in the large cell": 0.19}, "notes_on_the_results": {"caution": ["A carrier spreads over the cell, so this is a shallow, band-like level whose depth is mostly set by the cell's size, above all in the screened hybrid. In r²SCAN+rVV10 it moves by +0.08 eV from Γ to the zone's boundary. In HSE06 the charge 0 is never the lowest (negative U)."]}}, {"transition": "(0/-1)", "caution": "Some of these results are doubtful; see the notes after them.", "from_the_vacuum_eV": {"HSE06": -5.07, "screened hybrid": -5.19, "r²SCAN+rVV10": -5.04, "rev-vdW-DF2": -5.05, "r²SCAN+rVV10 with spin–orbit coupling": -5.04, "r²SCAN+rVV10 in the large cell": -5.04}, "above_the_valence_band_eV": {"HSE06": 1.07, "screened hybrid": 1.31, "r²SCAN+rVV10": 0.86, "rev-vdW-DF2": 0.65, "r²SCAN+rVV10 with spin–orbit coupling": 0.68, "r²SCAN+rVV10 in the large cell": 0.85}, "below_the_conduction_band_eV": {"HSE06": 0.3, "screened hybrid": 0.75, "r²SCAN+rVV10": 0.09, "rev-vdW-DF2": -0.08, "r²SCAN+rVV10 with spin–orbit coupling": 0.1, "r²SCAN+rVV10 in the large cell": 0.1}, "notes_on_the_results": {"caution": ["A carrier spreads over the cell at one of the two charges, so this value depends on the cell's size. In r²SCAN+rVV10 it moves by -0.04 eV from Γ to the zone's boundary. At the charge -1 the same atoms were 0.4 eV lower as another defect, in r²SCAN+rVV10's rough search, which isn't counted. In HSE06 the charge 0 is never the lowest (negative U)."]}}, {"transition": "(+1/-1)", "caution": "Some of these results are doubtful; see the notes after them.", "from_the_vacuum_eV": {"HSE06": -5.05, "screened hybrid": -5.11, "r²SCAN+rVV10": -5.1, "rev-vdW-DF2": -5.19, "r²SCAN+rVV10 with spin–orbit coupling": -5.09, "r²SCAN+rVV10 in the large cell": -5.09}, "above_the_valence_band_eV": {"HSE06": 1.09, "screened hybrid": 1.38, "r²SCAN+rVV10": 0.8, "rev-vdW-DF2": 0.5, "r²SCAN+rVV10 with spin–orbit coupling": 0.62, "r²SCAN+rVV10 in the large cell": 0.81}, "below_the_conduction_band_eV": {"HSE06": 0.28, "screened hybrid": 0.67, "r²SCAN+rVV10": 0.15, "rev-vdW-DF2": 0.06, "r²SCAN+rVV10 with spin–orbit coupling": 0.16, "r²SCAN+rVV10 in the large cell": 0.14}, "notes_on_the_results": {"caution": ["At the charge -1 the same atoms were 0.4 eV lower as another defect, in r²SCAN+rVV10's rough search, which isn't counted."]}}], "agreement_of_the_methods": "HSE06, r²SCAN+rVV10 and rev-vdW-DF2 agree on the sign of the formation energy from the elements, and span 0.26 eV, or 20% of the largest. HSE06, screened hybrid, r²SCAN+rVV10 and rev-vdW-DF2 agree on its charge at mid-gap. From the vacuum, the 4 functionals' (+1/0) levels span 0.30 eV, or 22% of HSE06's gap. From the vacuum, the 4 functionals' (0/-1) levels span 0.15 eV, or 11% of HSE06's gap. From the vacuum, the 4 functionals' (+1/-1) levels span 0.14 eV, or 10% of HSE06's gap.", "states": [{"charge": 1, "method": "HSE06", "net_spin_μB": 0, "structure": "One H lies 1.33 Å beyond the sheet's outer plane of atoms, in line with a site of Se along the normal, with 1 Se at 1.46 Å.", "Bader_charges_e": ["H +0.01"], "one_electron_levels_in_the_gap_eV": {"HSE06": [], "r²SCAN+rVV10 with spin–orbit coupling": []}, "charge_correction_eV": 0.47, "nearest_atoms": ["H 0.00 0.00 -2.84", "Se 0.00 0.00 -1.38", "Hf 2.05 -1.18 0.11", "Hf -2.04 -1.18 0.12", "Hf 0.00 2.36 0.12", "Se -3.76 -0.01 -1.51", "Se -1.87 3.27 -1.51", "Se -1.89 -3.26 -1.52", "Se 1.88 3.27 -1.52", "Se 1.90 -3.26 -1.52", "Se 3.77 -0.01 -1.52"], "next_states_found": [{"higher_by_eV": {"HSE06": 0.19}, "net_spin_μB": 0, "structure": "One H lies 0.37 Å beyond the sheet's outer plane of atoms, with 1 Se at 1.49 Å and 1 Hf at 2.46 Å. Of the host's atoms, these have drawn apart: Hf–Se from 2.68 to 3.34 Å."}]}, {"charge": 0, "method": "HSE06", "net_spin_μB": 1, "structure": "One H lies 1.33 Å beyond the sheet's outer plane of atoms, in line with a site of Se along the normal, with 1 Se at 1.46 Å.", "Bader_charges_e": ["H -0.01"], "electrons_spread_over_the_cell": 1, "one_electron_levels_in_the_gap_eV": {"HSE06": [], "r²SCAN+rVV10 with spin–orbit coupling": []}, "nearest_atoms": ["H 0.00 0.00 2.84", "Se 0.00 0.00 1.38", "Hf 2.04 1.18 -0.11", "Hf -0.01 -2.36 -0.11", "Hf -2.05 1.18 -0.11", "Se 3.76 0.01 1.52", "Se 1.89 3.26 1.52", "Se 1.87 -3.27 1.52", "Se -1.90 3.26 1.52", "Se -1.88 -3.28 1.52", "Se -3.78 0.01 1.52"], "next_states_found": [{"higher_by_eV": {"HSE06": 0.19}, "net_spin_μB": 1, "structure": "One H lies 0.34 Å beyond the sheet's outer plane of atoms, with 1 Se at 1.50 Å and 1 Hf at 2.34 Å. Of the host's atoms, these have drawn apart: Hf–Se from 2.68 to 3.23 Å."}, {"higher_by_eV": {"HSE06": 0.86}, "net_spin_μB": 1, "structure": "One H lies 0.62 Å beyond the sheet's outer plane of atoms, in line with a site of Hf along the normal, with 1 Hf at 1.80 Å. The sheet bends by 0.2 Å across the cell."}]}, {"charge": -1, "method": "HSE06", "net_spin_μB": 0, "structure": "One H lies 0.62 Å beyond the sheet's outer plane of atoms, in line with a site of Hf along the normal, with 1 Hf at 1.80 Å. The sheet bends by 0.2 Å across the cell.", "Bader_charges_e": ["H -0.37"], "one_electron_levels_in_the_gap_eV": {"HSE06": [], "r²SCAN+rVV10 with spin–orbit coupling": []}, "charge_correction_eV": 0.44, "nearest_atoms": ["H 0.00 0.00 2.37", "Hf 0.00 0.00 0.56", "Se 2.09 -1.21 1.79", "Se 0.00 2.42 1.79", "Se -2.09 -1.21 1.79"]}], "lowest_neutral_shapes_of_the_search": [{"method": "r²SCAN+rVV10, roughly, in the small cell", "above_the_lowest_eV": 0.0, "net_spin_μB": 1, "structure": "One H lies 1.33 Å beyond the sheet's outer plane of atoms, in line with a site of Se along the normal, with 1 Se at 1.47 Å."}, {"method": "r²SCAN+rVV10, roughly, in the small cell", "above_the_lowest_eV": 0.03, "net_spin_μB": 1, "structure": "One H lies 0.24 Å beyond the sheet's outer plane of atoms, with 1 Se at 1.63 Å and 1 Hf at 2.03 Å."}, {"method": "r²SCAN+rVV10, roughly, in the small cell", "above_the_lowest_eV": 0.71, "net_spin_μB": 1, "structure": "One H lies 1.86 Å beyond the sheet's outer plane of atoms, in line with a site of Se on the sheet's far side along the normal, with 3 Se at 2.83 and 2.87 (×2) Å and 3 Hf at 4.05 (×2) and 4.07 Å. No covalent bond's length joins the H to the sheet."}], "run_times": ["r²SCAN+rVV10 single point in our DFT code (36 atoms): 17 s on 4 vCPUs (AMD EPYC).", "r²SCAN+rVV10 rough relaxations of the search, up to eight in turn, in our DFT code, 15 runs (37 atoms): 66 to 1,356 s each on 4 vCPUs (AMD EPYC, Intel Xeon).", "relaxations with a learned potential, and not DFT (37 atoms): 12 s on one shared H100.", "relaxations with the learned potential PET-MAD, and not DFT (37 atoms): 99 s on 16 vCPUs (AMD EPYC).", "r²SCAN+rVV10 single point in our DFT code, 5 runs (108 to 109 atoms): 94 to 260 s each on 16 vCPUs (AMD EPYC).", "r²SCAN+rVV10 relaxation in our DFT code, 7 runs (109 atoms): 151 to 837 s each on 16 vCPUs (AMD EPYC, AMD EPYC 9755, Intel Xeon).", "r²SCAN+rVV10 relaxation in our DFT code, in which at least one calculation stopped for want of memory, 2 runs (109 atoms): 309 to 488 s each on 16 vCPUs (AMD EPYC, Intel Xeon).", "r²SCAN+rVV10 relaxation in our DFT code (109 atoms): 267 s on 60 vCPUs (AMD EPYC).", "r²SCAN+rVV10 relaxation in our DFT code, 4 runs (109 to 193 atoms): 23 to 41 s each on one H200.", "HSE06 single point in our DFT code (108 atoms): 19 s on one H100.", "HSE06 relaxation in our DFT code (109 atoms): 19 s on one H100.", "HSE06 relaxation in our DFT code, 6 runs (109 atoms): 18 to 36 s each on one H200.", "HSE06 search for a lower electronic state in our DFT code, 3 runs (109 atoms): 74 to 83 s each on one H200.", "r²SCAN+rVV10 search for a lower electronic state in our DFT code, in which at least one calculation stopped for want of memory (109 atoms): 394 s on 16 vCPUs (AMD EPYC).", "r²SCAN+rVV10 search for a lower electronic state in our DFT code (109 atoms): 20 s on one H200.", "screened hybrid single point in our DFT code (108 atoms): 45 s on one H200.", "screened hybrid single point with a search for a lower electronic state in our DFT code, 3 runs (109 atoms): 82 to 213 s each on one H200.", "rev-vdW-DF2 single point in our DFT code (108 atoms): 130 s on 16 vCPUs (AMD EPYC).", "rev-vdW-DF2 relaxation with a search for a lower electronic state in our DFT code, 3 runs (109 atoms): 159 to 499 s each on 16 vCPUs (AMD EPYC).", "r²SCAN+rVV10 spin–orbit single point in our DFT code (108 atoms): 25 s on one H200.", "r²SCAN+rVV10 spin–orbit single point with a search for a lower electronic state in our DFT code, 3 runs (109 atoms): 31 to 55 s each on one H200.", "r²SCAN+rVV10 single point in our DFT code (192 atoms): 19 s on one H200.", "r²SCAN+rVV10 search for a lower electronic state in our DFT code, 2 runs (109 atoms): 483 to 615 s each on 16 vCPUs (AMD EPYC)."]}